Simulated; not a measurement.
{"material": "amorphous Hf₉₂Al₈ oxide", "family": "amorphous high-κ oxides", "design": {"base": "Hf", "second": "Al", "second_percent": 8, "third": null, "third_percent": 0, "fourth": null, "fourth_percent": 0, "nitrogen": 0}, "nominal_atomic_percent": {"Al": 2.7, "Hf": 31.08, "O": 66.22}, "method": "One cell of this glass, which learned potentials quenched from the melt and DFT then relaxed. One cell's values scatter about the glass's. Springs kept the hot anions from pairing. So fast a quench leaves more disorder than a real glass has, and the composition may really crystallise or unmix. VASP then calculated the cells in r²SCAN+rVV10 at one k-point, without spin. A learned potential proposes how the ions follow a strain or a field, and directions in which it slides are pinned. That can leave one cell's modulus a fifth too high. The moduli are Voigt's averages, an upper bound. Neighbours are counted within 1.32 times the cation's usual distance to its three nearest anions, and their means are over the cations. The mean bond length averages each kind of bond's median. The formation energy is from the elements' crystals and molecules, with no correction. The electrons' responses are plain r²SCAN's. The spectrum is of independent electrons on a finer mesh, with the empty bands raised by HSE06's shift. Tauc's line is fitted where α is 30,000 to 200,000 per cm, and no gap is given where it ends well below the cells' lowest transitions. The index is at 633 nm, from ε∞ in a finite field, with that spectrum's dispersion.", "check_against_measurements": {"summary": "Against measurements on dense films and bulk glasses of oxides and oxynitrides, this method's mean error, and its root-mean-square error in a change, were: density 1% low and 5% (45 cases); Young's modulus 18% low and 21% (29 cases); index 1% high and 3% (34 cases); dielectric constant κ 3% low and 37% (76 cases); Tauc gap 13% low and 23% (31 cases, and 1 with no value). Over amorphous materials of all sorts, they were 1% high and 2% for 50 bond lengths, and 1% high and 13% for 53 coordination numbers. No formation energy or thermal conductivity was compared.", "properties": {"density": {"bar": "met", "least_change_taken_as_resolved": "12%"}, "Young's modulus": {"bar": "missed, with an error in a change of 21% (23% among films), against a bar of 11% and 64% for predicting no change", "least_change_taken_as_resolved": "26%"}, "refractive index": {"bar": "missed, with an error in a change of 4.1% among films, against a bar of 3.5% and 19% for predicting no change", "least_change_taken_as_resolved": "7%"}, "dielectric constant κ": {"bar": "missed, with an error in a change of 37% (45% among films), against a bar of 15% and 90% for predicting no change", "least_change_taken_as_resolved": "57%"}, "Tauc gap": {"bar": "missed, with an error in a change of 23%, against a bar of 9% and 39% for predicting no change", "least_change_taken_as_resolved": "26%"}, "mean bond length": {"bar": "missed, with an error in a change of 2.7% among films, against a bar of 2% and 22% for predicting no change", "least_change_taken_as_resolved": "4%"}, "mean coordination number": {"bar": "missed, with an error in a change of 13% (15% among films), against a bar of 10% and 69% for predicting no change", "least_change_taken_as_resolved": "17%"}}}, "atoms_in_the_cell": {"Al": 2, "Hf": 31, "O": 65}, "density_g_per_cm3": 9.049, "youngs_modulus_gpa": 127.845, "mean_coordination": 6.364, "mean_bond_length_angstrom": 2.097, "formation_energy_ev_per_atom": -3.691, "static_dielectric_constant": 20.787, "refractive_index": 2.052, "tauc_gap_ev": 5.529, "bulk_modulus_gpa": 111.481, "shear_modulus_gpa": 48.838, "electronic_dielectric_constant": 4.096, "hse06_gap_between_levels_at_gamma_ev": 5.45, "failures": [], "structure_from_the_learned_potential": {"cubic_cell_side_angstrom": 10.714, "positions_angstrom": {"Al": [[9.691, 0.191, 1.038], [2.217, 2.04, 5.356]], "Hf": [[8.139, 9.449, 3.719], [3.376, 4.861, 2.658], [6.577, 5.063, 10.106], [6.472, 10.465, 1.332], [0.952, 3.865, 8.298], [9.435, 3.233, 0.779], [4.017, 10.167, 3.517], [0.154, 0.277, 9.01], [9.034, 2.029, 3.878], [5.615, 9.63, 6.304], [7.683, 1.532, 9.067], [5.426, 2.367, 4.858], [8.482, 9.786, 7.109], [9.132, 7.65, 0.898], [4.048, 1.508, 0.323], [2.219, 9.409, 0.358], [0.244, 10.497, 5.156], [5.685, 5.606, 4.787], [2.442, 9.422, 6.974], [4.412, 3.049, 7.963], [7.73, 3.756, 6.828], [1.064, 7.803, 3.439], [0.8, 4.826, 5.066], [1.588, 2.137, 2.416], [8.789, 5.416, 3.477], [0.596, 5.606, 0.466], [3.55, 5.73, 9.841], [6.081, 7.114, 1.98], [0.072, 6.97, 8.056], [5.022, 8.613, 9.491], [7.151, 6.925, 7.209]], "O": [[7.446, 2.61, 5.095], [0.208, 10.031, 0.175], [7.705, 5.597, 5.573], [8.491, 9.621, 1.203], [2.841, 1.057, 3.842], [3.3, 3.025, 1.551], [10.199, 9.378, 3.484], [1.349, 3.291, 6.348], [1.407, 8.875, 5.094], [9.798, 3.934, 4.607], [5.071, 5.805, 0.803], [8.457, 3.45, 2.566], [2.118, 3.549, 3.945], [2.232, 0.759, 1.013], [0.386, 1.619, 4.33], [6.878, 0.346, 7.267], [5.305, 6.599, 8.96], [10.712, 5.282, 7.012], [6.435, 2.805, 8.08], [4.083, 10.131, 10.707], [7.5, 6.548, 0.425], [4.549, 6.51, 3.302], [7.393, 8.836, 5.512], [7.571, 5.289, 8.272], [10.365, 6.48, 4.287], [10.233, 1.507, 2.068], [2.046, 6.027, 3.805], [6.139, 8.657, 0.445], [8.802, 10.464, 8.947], [9.296, 1.437, 10.514], [4.956, 0.765, 2.157], [8.974, 2.544, 7.771], [10.335, 4.237, 9.942], [6.26, 0.993, 10.498], [0.951, 2.024, 8.946], [0.526, 7.566, 1.449], [5.541, 0.354, 4.802], [3.853, 9.295, 5.342], [1.833, 0.525, 6.27], [4.851, 3.885, 3.719], [2.547, 5.563, 0.927], [3.775, 1.649, 9.1], [3.876, 2.234, 6.116], [10.54, 10.036, 7.138], [8.938, 0.159, 5.216], [5.608, 4.102, 6.197], [5.506, 7.155, 6.058], [4.276, 9.565, 7.845], [0.638, 3.764, 1.56], [1.804, 9.854, 8.984], [9.552, 5.615, 1.587], [3.269, 7.787, 10.18], [8.205, 7.579, 2.827], [10.026, 7.124, 9.93], [7.664, 3.447, 10.475], [6.836, 5.569, 3.129], [7.787, 0.594, 2.849], [2.633, 9.014, 2.438], [2.951, 4.399, 8.229], [4.84, 4.041, 9.808], [9.054, 7.75, 7.275], [5.985, 9.087, 2.955], [1.444, 5.823, 9.326], [6.706, 8.69, 8.079], [1.719, 7.636, 7.343]]}}, "structure_relaxed_by_dft": {"cubic_cell_side_angstrom": 10.674, "positions_angstrom": {"Al": [[9.68, 0.194, 1.037], [2.187, 2.049, 5.319]], "Hf": [[8.103, 9.428, 3.688], [3.333, 4.876, 2.645], [6.517, 4.974, 10.028], [6.419, 10.413, 1.294], [0.929, 3.862, 8.269], [9.399, 3.233, 0.793], [4.01, 10.132, 3.482], [0.176, 0.286, 9.001], [8.993, 2.017, 3.879], [5.599, 9.579, 6.281], [7.688, 1.548, 9.039], [5.379, 2.339, 4.783], [8.463, 9.755, 7.091], [8.988, 7.603, 0.859], [4.126, 1.625, 0.314], [2.302, 9.445, 0.338], [0.251, 10.461, 5.15], [5.619, 5.59, 4.777], [2.45, 9.386, 6.945], [4.388, 2.983, 7.93], [7.696, 3.74, 6.776], [1.032, 7.785, 3.422], [0.771, 4.821, 5.052], [1.597, 2.142, 2.388], [8.722, 5.384, 3.454], [0.549, 5.623, 0.47], [3.519, 5.698, 9.836], [6.015, 7.058, 1.96], [0.099, 6.969, 8.029], [5.055, 8.548, 9.455], [7.173, 6.901, 7.14]], "O": [[7.388, 2.581, 5.066], [0.271, 10.017, 0.212], [7.656, 5.564, 5.528], [8.467, 9.611, 1.23], [2.841, 1.071, 3.817], [3.279, 3.071, 1.538], [10.151, 9.352, 3.487], [1.339, 3.293, 6.326], [1.396, 8.832, 5.09], [9.723, 3.908, 4.614], [4.991, 5.741, 0.809], [8.392, 3.426, 2.563], [2.09, 3.542, 3.932], [2.311, 0.806, 0.968], [0.394, 1.62, 4.32], [6.853, 0.353, 7.256], [5.274, 6.514, 8.952], [10.653, 5.286, 6.987], [6.418, 2.831, 8.084], [4.245, 10.085, 0.081], [7.423, 6.386, 0.44], [4.5, 6.519, 3.297], [7.372, 8.785, 5.485], [7.549, 5.27, 8.223], [10.293, 6.452, 4.251], [10.197, 1.514, 2.066], [2.026, 6.027, 3.831], [6.28, 8.562, 0.39], [8.786, 10.413, 8.931], [9.33, 1.437, 10.451], [4.962, 0.845, 2.172], [8.968, 2.538, 7.712], [10.293, 4.223, 9.902], [6.274, 1.044, 10.469], [0.996, 2.022, 8.912], [0.379, 7.507, 1.492], [5.538, 0.328, 4.772], [3.836, 9.281, 5.309], [1.839, 0.531, 6.243], [4.799, 3.896, 3.698], [2.488, 5.611, 0.946], [3.807, 1.538, 9.039], [3.853, 2.226, 6.071], [10.531, 9.99, 7.137], [8.901, 0.161, 5.201], [5.581, 4.067, 6.165], [5.479, 7.143, 6.055], [4.28, 9.49, 7.827], [0.634, 3.78, 1.572], [1.842, 9.83, 8.962], [9.448, 5.546, 1.55], [3.287, 7.776, 10.157], [8.129, 7.545, 2.802], [9.946, 7.121, 9.874], [7.66, 3.395, 10.406], [6.766, 5.544, 3.118], [7.731, 0.604, 2.843], [2.587, 8.991, 2.417], [2.949, 4.352, 8.237], [4.769, 3.895, 9.871], [9.053, 7.731, 7.213], [5.89, 9.055, 2.885], [1.424, 5.822, 9.291], [6.711, 8.641, 8.053], [1.772, 7.584, 7.314]]}}, "run_times": ["melt and quench on the learned potential PET-MAD-S 1.6, 6 runs (98 to 101 atoms): 3,828 to 4,053 s each on 4 vCPUs (Intel Xeon).", "r²SCAN+rVV10 relaxation in VASP, 6 runs (98 to 101 atoms): 263 to 586 s each on 16 vCPUs (AMD EPYC, Intel Xeon).", "r²SCAN response to a field in VASP, 4 runs (98 to 101 atoms): 822 to 1,062 s each on 16 vCPUs (Intel Xeon).", "r²SCAN+rVV10 force constants in VASP, 4 runs (98 to 101 atoms): 561 to 976 s each on 16 vCPUs (AMD EPYC, Intel Xeon).", "r²SCAN+rVV10 elastic constants in VASP, 6 runs (98 to 101 atoms): 730 to 1,190 s each on 16 vCPUs (Intel Xeon).", "HSE06 levels in VASP, 4 runs (98 to 101 atoms): 156 to 300 s each on 16 vCPUs (AMD EPYC, Intel Xeon).", "r²SCAN optical spectrum in VASP, 4 runs (98 to 101 atoms): 431 to 806 s each on 16 vCPUs (AMD EPYC, Intel Xeon)."]}